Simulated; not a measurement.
{"formula": "CuBeGaSe3", "space_group": "Cm", "property": "lattice thermal conductivity", "of": {"temperature_K": 600}, "method": {"name": "the phonons' Boltzmann equation with three-phonon, four-phonon and isotope scattering, and wave-like tunnelling between branches, on forces from r²SCAN", "program": "The DFT code, phono3py 4.13 and FourPhonon 1.3, with our own scripts for the force constants", "known_error": "In our test of r²SCAN near 300 K on 44 crystals that are bonded in three dimensions, it lay typically 13% above single crystals' measured values and 50% above polycrystals', and one in ten was off by a factor of 2."}, "notes": ["The crystal is taken as perfectly ordered, and any mixing of its elements on one kind of site, as in a solid solution, would usually lower the conductivity, and greatly if their masses differ widely.", "The conductivity is a mean over directions, for the perfect lattice as it is at 0 K, whether or not that survives to this temperature.", "The force constants were fitted to the forces in 244 randomly displaced supercells, with Born charges found by perturbation theory with r²SCAN.", "The strongest bonds set the cubic forces' share, which says little of a loosely held atom.", "The carriers' medians are weighted by the heat that each mode carries, and that of the free path needn't be the product of the other two. These medians follow whichever modes still carry the heat, so more scattering can raise them.", "Branches are counted from the lowest at each wavevector.", "The phonons' mesh has 2,210 wavevectors, and a listed mode's share of the heat is that of all its equivalent wavevectors together. The modes nearest Γ also stand for the longer waves that the mesh misses, so their shares, and those of the lowest frequencies, depend on the mesh. The four-phonon rates are sampled at random, so the lifetime and share of a mode that is scattered mostly that way can be far off.", "Tunnelling between branches is in the conductivity, and is left out of the shares of the heat and of the medians.", "The grains' walls are taken to scatter every phonon. The values by axis within one grain have the bulk crystal's tunnelling.", "An element's sites are numbered in the order in which the structure lists them.", "Wavevectors q are in the reciprocal axes of the conventional cell.", "The remaining notes are on the crystal's structure and ground state.", "r²SCAN puts Cu's and Ag's filled d levels too high, so such a compound's gap is typically 0.6 to 1.1 eV too narrow, and can close."], "structure": {"cell": {"a": 12.736, "b": 3.841, "c": 5.482, "beta": 115.42}, "sites": [["Cu", "2a", 0, 0, 0], ["Be", "2a", 0.3395, 0, 0.3417], ["Ga", "2a", 0.6694, 0, 0.6829], ["Se", "2a", 0.1771, 0, 0.4139], ["Se", "2a", 0.4933, 0, 0.7338], ["Se", "2a", 0.8373, 0, 0.1153]], "relaxed_in": "r²SCAN", "starting_structure": "a calculated one, made by putting other elements into a structure from the Materials Project or the Crystallography Open Database and relaxing it with the learned potential PET-OMat"}, "values": {"conductivity_W_per_m_K": 4.7, "conductivity_by_axis_W_per_m_K": {"a": 4.5, "b": 5.3, "c": 4.1}, "principal_conductivities_W_per_m_K": [4.1, 4.6, 5.3], "isotopically_pure_conductivity_W_per_m_K": 4.7, "conductivity_in_100_nm_grains_W_per_m_K": 2.6, "conductivity_by_axis_within_one_100_nm_grain_W_per_m_K": {"a": 2.3, "b": 3.3, "c": 2.1}, "frequency_below_which_heat_is_carried_in_100_nm_grains_cm-1": {"50%": 55, "90%": 125}, "percent_of_heat_by_the_lowest_three_branches_in_100_nm_grains": 75, "lattice_thermal_diffusivity_mm2_per_s": 2.3, "isochoric_heat_capacity_MJ_per_m3_K": 2.0, "heat_carriers": {"median_free_path_nm": 65, "median_speed_km_per_s": 2.5, "median_lifetime_ps": 22, "percent_of_heat_capacity_that_carries_half_the_heat": 0.55}, "frequency_below_which_heat_is_carried_cm-1": {"50%": 39, "90%": 93}, "percent_of_heat_by_frequency_cm-1": {"0 to 20": 17, "20 to 40": 33, "40 to 60": 26, "60 to 80": 11, "80 to 100": 4, "100 to 120": 3, "120 to 140": 2, "over 140": 4}, "percent_of_heat_by_branch": {"1": 36, "2": 31, "3": 18, "4": 4, "5": 2, "6": 2, "7 to 18": 7}, "modes_that_carry_the_most_heat": [{"branch": 1, "at": "q = (1/5, 0, −1/13)", "equivalent_wavevectors": 2, "frequency_cm-1": 15, "speed_km_per_s": 2.5, "lifetime_ps": 280, "percent_of_heat": 2.3}, {"branch": 1, "at": "q = (0, 1/17, 0)", "equivalent_wavevectors": 2, "frequency_cm-1": 11, "speed_km_per_s": 2.2, "lifetime_ps": 360, "percent_of_heat": 2.1}, {"branch": 2, "at": "q = (0, 1/17, 0)", "equivalent_wavevectors": 2, "frequency_cm-1": 15, "speed_km_per_s": 3.1, "lifetime_ps": 170, "percent_of_heat": 2.0}, {"branch": 1, "at": "q = (0, 0, 1/13)", "equivalent_wavevectors": 2, "frequency_cm-1": 14, "speed_km_per_s": 2.9, "lifetime_ps": 200, "percent_of_heat": 2.0}, {"branch": 1, "at": "q = (1/5, 1/17, 0)", "equivalent_wavevectors": 4, "frequency_cm-1": 22, "speed_km_per_s": 2.9, "lifetime_ps": 100, "percent_of_heat": 1.9}, {"branch": 1, "at": "q = (1/5, 0, 0)", "equivalent_wavevectors": 2, "frequency_cm-1": 12, "speed_km_per_s": 2.1, "lifetime_ps": 310, "percent_of_heat": 1.8}, {"branch": 3, "at": "q = (0, 0, 1/13)", "equivalent_wavevectors": 2, "frequency_cm-1": 26, "speed_km_per_s": 5.1, "lifetime_ps": 58, "percent_of_heat": 1.8}, {"branch": 1, "at": "q = (1/5, 1/17, −1/13)", "equivalent_wavevectors": 4, "frequency_cm-1": 16, "speed_km_per_s": 2.3, "lifetime_ps": 160, "percent_of_heat": 1.7}], "heat_capacity_weighted_anharmonic_linewidth_percent_of_frequency": 3.3, "that_linewidth_without_four_phonon_scattering_percent": 1.9, "cubic_forces_at_classical_thermal_displacements_percent_of_harmonic": 27, "four_phonon_percent_of_heat_carrying_phonons_scattering": 20, "tunnelling_percent_of_conductivity": 3}, "ground_state": {"method": "r²SCAN", "program": "dft", "energy_above_hull_meV_per_atom": 27, "magnetic_order": "none"}, "notes_on_the_results": {"notes": ["The direction of the lowest principal value lies 2° from c.", "The conductivity would be 26% higher without four-phonon scattering, and 1% lower in the relaxation-time approximation.", "Our own correction for the longest sound waves, which phono3py's mesh samples poorly, gives 14% of the conductivity.", "Tunnelling isn't calculated again for the mean values without four-phonon scattering, with one isotope of each element and in grains, but is held at 0.12 W/(m K).", "By the fitted force constants, the lowest optical mode at Γ is 70 cm⁻¹, moving the atoms mostly along b, with 43% of its kinetic energy on Se (23% on Se2 and 15% on Se1), 38% on Cu and 19% on Ga; and the lowest mode of the waves that double the cell, at the zone-boundary point q = (1, 0, 0), is 52 cm⁻¹, moving the atoms mostly along b, with 51% of its kinetic energy on Cu and 47% on Se (43% on Se2).", "A separate calculation of its harmonic spectrum, by frozen waves, found no imaginary mode at its own wavevectors."]}, "run_times": {"this_property": ["Drawing of randomly displaced supercells: 1 s on 4 vCPUs (Intel Xeon).", "r²SCAN single point, 240 runs: from 14 s (18 atoms, 12 k-points) to 47 s (30 atoms, 15 k-points) on 4 vCPUs (AMD EPYC), summing to 1.7 h.", "r²SCAN single point, 8 runs: from 11 s (18 atoms, 48 k-points) to 21 s (30 atoms, 36 k-points) on 16 vCPUs (AMD EPYC), summing to 2.0 min.", "r²SCAN DFPT permittivity and Born charges with their ground state (6 atoms, 192 k-points, 1,296-point k-mesh for the density and further k-points of its own for the field's response): 89 s on 16 vCPUs (AMD EPYC).", "phono3py and FourPhonon, phonon Boltzmann transport with three-phonon scattering and randomly sampled four-phonon processes, after a fit of force constants to given forces (6 atoms, 2,210 three-phonon q-points): 5.7 min on 16 vCPUs (AMD EPYC).", "Together these used 9.4 vCPU-hours."]}}